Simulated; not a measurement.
{"formula": "CuFeIO6", "space_group": "Pc", "property": "Bader charges", "method": {"name": "r²SCAN, with Bader's analysis of the density", "program": "our DFT code", "known_error": "In our tests on over 100 crystals, our DFT code's and VASP's mean charges of an element differed by 0.01 e in the median, and by about 0.3 e at most, in perchlorates, where our DFT code's match a calculation with all the electrons."}, "notes": ["Sites are numbered by element in the order of the structure's list, and are given only where an element's atoms differ by 0.05 e or more.", "A Bader charge is not an oxidation state: in a salt it's usually smaller, and in an alloy it also counts how the atoms share the space.", "Our own script averages the atoms' charges, and gives any maximum of the density on a bond between two like atoms of a non-metal or metalloid to those atoms.", "The values leave out spin–orbit coupling.", "The remaining notes are on the crystal's structure and ground state.", "r²SCAN can choose the wrong magnetic order, or give one to a crystal that really has none."], "caution": "The crystal's structure or ground state is in some doubt; see the notes after the results.", "structure": {"cell": {"a": 4.628, "b": 4.621, "c": 10.051, "beta": 115.57}, "sites": [["Cu", "2a", 0, 0.2395, 0], ["Fe", "2a", 0.3345, 0.265, 0.3287], ["I", "2a", 0.6729, 0.2383, 0.666], ["O", "2a", 0.0213, 0.4251, 0.8263], ["O", "2a", 0.3331, 0.0559, 0.506], ["O", "2a", 0.3922, 0.4795, 0.1738], ["O", "2a", 0.6296, 0.0315, 0.8158], ["O", "2a", 0.7087, 0.4381, 0.5085], ["O", "2a", 0.9711, 0.0532, 0.1666]], "relaxed_in": "r²SCAN", "starting_structure": "a calculated one from the Alexandria database"}, "values": {"mean_charges_e": {"Cu": 1.33, "Fe": 1.92, "I": 3.59, "O": -1.14}, "charges_of_unlike_sites_e": {"O1": -1.12, "O2": -1.14, "O3": -1.17, "O4": -1.15, "O5": -1.12, "O6": -1.14}, "mean_basin_volumes_Å3": {"Cu": 8.6, "Fe": 7.7, "I": 8.7, "O": 12.0}}, "ground_state": {"method": "r²SCAN", "program": "our DFT code", "energy_above_hull_meV_per_atom": 19, "magnetic_order": "antiferromagnetic"}, "notes_on_the_results": {"notes": ["The remaining notes are on the crystal's structure and ground state.", "The crystal's relaxation began in space group P4_2nm with 18 atoms in the primitive cell, and didn't keep that symmetry.", "Against the structure on which the magnetic orders were first compared, the lowest one's relaxation strains the crystal by up to 2.2% and shifts atoms by up to 0.15 Å.", "Without a U, the gap in r²SCAN of a compound with moments on an open d shell can be several times too narrow."]}, "run_times": {"this_property": ["Our DFT code, r²SCAN single point with Bader charges (36 atoms, 128 k-points, spin-polarised): 1.8 min on 16 vCPUs (AMD EPYC)."]}}